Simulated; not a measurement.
{"formula": "Zr8FeIr3", "space_group": "C222", "property": "electric field gradients and quadrupole couplings", "method": {"name": "r²SCAN", "program": "dft", "known_error": "These runs use the DFT code's usual PAW data, as the ground state did."}, "notes": ["The gradients are for atoms at rest. Vzz is the tensor's principal value of largest size. A coupling is the size of eQVzz/h, for the isotope's tabulated quadrupole moment Q (Stone, IAEA, INDC(NDS)-0833, 2021). A site's number counts its element's sites in the structure's order.", "Spin–orbit coupling is left out, which can move the gradients at and beside Ir. In our tests it moved some heavy elements' by next to nothing, and Bi's in Bi₂Se₃ by over half.", "The remaining notes are on the crystal's structure and ground state.", "r²SCAN puts the magnetic metals Cr, Fe and Co too low in energy beside many of their compounds, so one that has been made can seem unstable, most of all where that element is among its competing phases.", "r²SCAN can give a metal moments that are too large, or that the real one lacks, and can choose the wrong order."], "caution": "Some of these results are doubtful; see the notes after them.", "values": {"sites": {"Zr1": {"Vzz_1e21_V_per_m2": 9.03, "asymmetry": 0.92, "isotope": "91Zr", "quadrupole_coupling_size_MHz": 38.4, "highest_NQR_line_MHz": 10.3}, "Zr2": {"Vzz_1e21_V_per_m2": 11.4, "asymmetry": 0.83, "isotope": "91Zr", "quadrupole_coupling_size_MHz": 48.4, "highest_NQR_line_MHz": 13.2}, "Zr3": {"Vzz_1e21_V_per_m2": 10.3, "asymmetry": 0.82, "isotope": "91Zr", "quadrupole_coupling_size_MHz": 43.9, "highest_NQR_line_MHz": 12.0}, "Fe": {"Vzz_1e21_V_per_m2": -4.06, "asymmetry": 0.05}, "Ir1": {"Vzz_1e21_V_per_m2": -17.9, "asymmetry": 0.15, "Vzz_axis": "along a (towards a neighbouring Fe)", "isotope": "191Ir", "quadrupole_coupling_size_MHz": 353, "highest_NQR_line_MHz": 177}, "Ir2": {"Vzz_1e21_V_per_m2": -17.0, "asymmetry": 0.09, "Vzz_axis": "along a (towards a neighbouring Ir)", "isotope": "191Ir", "quadrupole_coupling_size_MHz": 336, "highest_NQR_line_MHz": 168}, "Ir3": {"Vzz_1e21_V_per_m2": -15.7, "asymmetry": 0.07, "Vzz_axis": "along a (towards a neighbouring Ir)", "isotope": "191Ir", "quadrupole_coupling_size_MHz": 309, "highest_NQR_line_MHz": 155}}}, "structure": {"cell": {"a": 5.775, "b": 9.138, "c": 9.14}, "sites": [["Zr", "4k", 0.25, 0.25, 0.0738], ["Zr", "4k", 0.25, 0.25, 0.4239], ["Zr", "8l", 0.247, 0.0745, 0.7541], ["Fe", "2a", 0, 0, 0], ["Ir", "2b", 0, 0.5, 0], ["Ir", "2c", 0.5, 0, 0.5], ["Ir", "2d", 0, 0, 0.5]], "relaxed_in": "r²SCAN", "starting_structure": "a calculated one, made by putting other elements into a structure from the Materials Project or the Crystallography Open Database and relaxing it with the learned potential PET-OMat"}, "ground_state": {"method": "r²SCAN", "program": "dft", "energy_above_hull_meV_per_atom": 52, "magnetic_order": "antiferromagnetic"}, "notes_on_the_results": {"notes": ["By Löwdin's projections in the DFT code, Ir1's d orbitals hold 7.97 electrons, and dxy + dx²−y² − (dxz + dyz)/2 − dz² is +0.02, with z along the axis of Vzz; Ir2's d orbitals hold 7.98 electrons, and dxy + dx²−y² − (dxz + dyz)/2 − dz² is +0.04, with z along the axis of Vzz; Ir3's d orbitals hold 7.98 electrons, and dxy + dx²−y² − (dxz + dyz)/2 − dz² is +0.05, with z along the axis of Vzz. These counts move charge from anions to cations, so they compare only between sites with like neighbours, and to about 0.03 electron. A positive imbalance makes Vzz more positive, but uneven p orbitals, which aren't counted, often outweigh it.", "The gradient at Ir1, Ir2 and Ir3 is less sure than the known error says.", "At Zr1, Zr2, Zr3 and Fe, a coarser mesh of k-points may change the gradient by up to a quarter, or by 0.04 × 10²¹ V/m² where it is small.", "The gradients are those of the magnetic state, whose order, uneven filling of the orbitals or slight distortion can give a site a gradient or an asymmetry that the structure's symmetry forbids. Where it makes a site's atoms differ, the largest is given. Vzz runs from +9.7 to +10.3 at Zr3. An NQR line leaves out the hyperfine field of that order, which would split it.", "Where the asymmetry is near 1, Vzz's sign and axis say little.", "The remaining notes are on the crystal's structure and ground state.", "In its magnetic order, a distortion shifts atoms by up to 0.02 Å, which is averaged out in the structure that is given."]}, "run_times": {"this_property": ["r²SCAN single point with electric field gradients (24 atoms, 420 k-points, spin-polarised): 18 min on 16 vCPUs (Intel Xeon).", "r²SCAN single point with electric field gradients on a coarser k-mesh as a check (24 atoms, 192 k-points, spin-polarised): 9.4 min on 16 vCPUs (Intel Xeon).", "r²SCAN single point, 2 runs (24 atoms, 192 k-points, spin-polarised): 3.6 to 16 min each on 16 vCPUs (AMD EPYC).", "Together these used 12 vCPU-hours."]}}